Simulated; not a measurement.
{"formula": "LiFeP2O7", "space_group": "C2", "property": "Bader charges", "method": {"name": "r²SCAN+U (U = 2.5 eV on Fe), with Bader's analysis of the density", "program": "our DFT code", "known_error": "In our tests on over 100 crystals, our DFT code's and VASP's mean charges of an element differed by 0.01 e in the median, and by about 0.3 e at most, in perchlorates, where our DFT code's match a calculation with all the electrons."}, "notes": ["Sites are numbered by element in the order of the structure's list, and are given only where an element's atoms differ by 0.05 e or more.", "A Bader charge is not an oxidation state: in a salt it's usually smaller, and in an alloy it also counts how the atoms share the space.", "Our own script averages the atoms' charges, and gives any maximum of the density on a bond between two like atoms of a non-metal or metalloid to those atoms.", "The remaining notes are on the crystal's structure and ground state.", "In our tests on oxides, the gap in r²SCAN with a U missed measured ones by 0.5 eV on average, and was about as often too wide as too narrow.", "r²SCAN+U can choose the wrong magnetic order, or give one to a crystal that really has none."], "values": {"mean_charges_e": {"Li": 0.93, "Fe": 2.07, "P": 3.9, "O": -1.54}, "charges_of_unlike_sites_e": {"O1": -1.62, "O2": -1.53, "O3": -1.52, "O4": -1.53}, "mean_basin_volumes_Å3": {"Li": 3.5, "Fe": 7.5, "P": 2.7, "O": 14.3}}, "structure": {"cell": {"a": 6.523, "b": 8.125, "c": 4.511, "beta": 103.65}, "sites": [["Li", "2a", 0, 0, 0], ["Fe", "2a", 0, 0.3753, 0], ["P", "4c", 0.2084, 0.7101, 0.4102], ["O", "2b", 0, 0.7753, 0.5], ["O", "4c", 0.1275, 0.1937, 0.2885], ["O", "4c", 0.1701, 0.5449, 0.2536], ["O", "4c", 0.2492, 0.8467, 0.1991]], "relaxed_in": "r²SCAN+U (U = 2.5 eV on Fe)", "starting_structure": "a calculated one from the Materials Project"}, "ground_state": {"method": "r²SCAN+U", "program": "our DFT code", "energy_above_hull_meV_per_atom": 0, "magnetic_order": "antiferromagnetic"}, "run_times": {"this_property": ["Our DFT code, r²SCAN+U single point with Bader charges (22 atoms, 180 k-points, spin-polarised): 31 s on 16 vCPUs (Intel Xeon)."]}}